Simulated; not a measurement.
{"formula": "PdIn", "space_group": "Pm-3m", "property": "plasma frequency and Fermi velocity", "method": {"name": "r²SCAN", "program": "The DFT code and BoltzTraP2 26.3.1", "known_error": "In our tests on 28 metals, its plasma frequencies missed the measured ones by 13% in the median and were mostly too high, most of all in the magnets Fe and FeSn, at 1.7 and 2.6 times the measured."}, "notes": ["BoltzTraP2 interpolated the bands from 204 irreducible k-points. The sums over the Fermi surface are at 300 K, without spin–orbit coupling. The plasma frequency is Drude's, unscreened. All electrons are taken to have one mean free path λ, which isn't calculated. Correlations that make electrons heavier are left out.", "The remaining notes are on the crystal's structure and ground state.", "A real form can lie above another if it is made at high pressure or temperature. DFT can also misrank two forms, as r²SCAN puts rutile above anatase, and hcp Co above bcc."], "caution": "The crystal's structure or ground state is in some doubt; see the notes after the results.", "structure": {"cell": {"a": 3.267}, "sites": [["Pd", "1a", 0, 0, 0], ["In", "1b", 0.5, 0.5, 0.5]], "relaxed_in": "r²SCAN", "starting_structure": "a calculated one from the Materials Project"}, "values": {"plasma_frequency_eV": 7.99, "rms_fermi_velocity_1e5_m_per_s": 11.8, "resistivity_times_mean_free_path_1e-16_ohm_m2": 9.08}, "ground_state": {"method": "r²SCAN", "program": "dft", "energy_above_hull_meV_per_atom": 6, "magnetic_order": "none"}, "notes_on_the_results": {"notes": ["The remaining notes are on the crystal's structure and ground state.", "Another structure of this formula, one built by analogy with a form of PdAl, in space group P2_13, lies 6 meV per atom below the crystal."]}, "run_times": {"this_property": ["r²SCAN single point with band energies, 3 runs (2 atoms, 1,372 k-points): from 3 s (bands at 85 k-points) to 5 s (bands at 320 k-points) on 4 vCPUs (AMD EPYC), summing to 13 s.", "BoltzTraP2, band interpolation and Boltzmann transport, 2 runs (2 atoms, 2 bands): 6 s (85 irreducible k-points) and 6 s (204 irreducible k-points) on 4 vCPUs (AMD EPYC).", "Together these used 1.7 vCPU-minutes."]}}